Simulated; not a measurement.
{"formula": "Sc4FeAg", "space_group": "C2/c", "property": "altermagnetism and spin splitting", "method": {"name": "r²SCAN", "program": "dft", "known_error": "Its classing of a given order agreed with a second analysis for all 137 antiferromagnets in our tests, so it is as sure as the calculated order and structure."}, "notes": ["The remaining notes are on the crystal's structure and ground state.", "r²SCAN puts the magnetic metals Cr, Fe and Co too low in energy beside many of their compounds, so one that has been made can seem unstable, most of all where that element is among its competing phases.", "r²SCAN can give a metal moments that are too large, or that the real one lacks, and can choose the wrong order."], "structure": {"cell": {"a": 8.048, "b": 11.717, "c": 5.576, "beta": 106.94}, "sites": [["Sc", "8f", 0.1019, 0.1742, 0.0457], ["Sc", "8f", 0.2169, 0.4204, 0.3914], ["Fe", "4e", 0, 0.0011, 0.25], ["Ag", "4e", 0, 0.6251, 0.25]], "relaxed_in": "r²SCAN", "starting_structure": "a calculated one from the Alexandria database"}, "values": {"is_altermagnet": false, "largest_spin_moment_within_a_sphere_μB": 1.79}, "ground_state": {"method": "r²SCAN", "program": "dft", "energy_above_hull_meV_per_atom": 69, "magnetic_order": "antiferromagnetic"}, "notes_on_the_results": {"notes": ["In the calculated order, spins are parallel out to 5.58 Å, and opposed in all of the Fe–Fe pairs at 7.11 Å and in all at 7.17 Å. The real crystal's pattern can be another.", "It isn't an altermagnet, since a translation takes one spin's atoms to the other's, which makes the two spins' bands the same at every k-point. None of the orders that were searched is one."]}}